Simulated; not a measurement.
{"formula": "Sr2Rh4InBi3", "space_group": "P-4m2", "property": "magnetic ground state among collinear orders", "method": {"name": "r²SCAN", "program": "dft", "known_error": "On metals with no moment on V to Ni or in an f shell in our tests, it told rightly whether a magnet has a net moment or is an antiferromagnet in 4 of 7, gave moments to 7 of 18 that have no magnetic order, and made weak magnets' moments several times too large. Its competing phases and elements may have used any of our builds. Put on one zero, their energies agreed within 0.13 meV per atom in nine of ten, but about one magnetic run in fifty ended in another state."}, "notes": ["The moments are spins alone, and a site's is that within a sphere whose radius is about 0.4 of its atom's shortest bond.", "A label such as Rh1 counts that element's sites, in the structure's order.", "The values with spin–orbit coupling rest on a further run, with no atom moved and the spins started along c. All the others leave it out."], "caution": "Some of these results are doubtful; see the notes after them.", "values": {"magnetic_order": "antiferromagnetic", "kind_of_order_is_decided_in_this_method": false, "net_moment_μB_per_formula_unit": 0.0, "site_moments_μB": {"Rh1": [0.3, -0.3], "Rh2": [0.29, -0.29]}, "with_spin_orbit": {"sizes_of_spin_moments_μB": {"Rh": {"from": 0.01, "to": 0.27}}}, "without_it_on_the_same_k_points": {"sizes_of_spin_moments_μB": {"Rh": {"from": 0.01, "to": 0.28}}}, "list_of_orders": [{"order": "the ground state's order (spins opposed in none of the Rh2–Rh2 pairs at 4.62 Å and all of the Rh1–Rh1 pairs at 11.00 Å)", "energy_meV_per_magnetic_atom": -1.5}, {"order": "parallel spins", "energy_meV_per_magnetic_atom": 0}, {"order": "spins opposed in all of the Rh2–Rh2 pairs at 4.62 Å (0.2 μB on only half of the Rh)", "energy_meV_per_magnetic_atom": 5.8}]}, "structure": {"cell": {"a": 4.623, "c": 10.998}, "sites": [["Sr", "2g", 0, 0.5, 0.2474], ["Rh", "1a", 0, 0, 0], ["Rh", "1b", 0.5, 0.5, 0], ["Rh", "2g", 0, 0.5, 0.6281], ["In", "1c", 0.5, 0.5, 0.5], ["Bi", "1d", 0, 0, 0.5], ["Bi", "2g", 0, 0.5, 0.8708]], "relaxed_in": "r²SCAN", "starting_structure": "a calculated one from the Alexandria database"}, "ground_state": {"method": "r²SCAN", "program": "dft", "energy_above_hull_meV_per_atom": 48}, "notes_on_the_results": {"notes": ["By their coarse meshes of k-points, the list's energies can be several meV off.", "The magnetic order is undecided, since the lowest states are too close to rank with confidence. One of them has a net moment of 0.6 μB per formula unit, and the values are for another. Spins are parallel out to 10.34 Å, and opposed in all of the Rh1–Rh1 pairs at 11.00 Å and in all of the Rh2–Rh2 pairs at 11.00 Å. The spins form alternating (001) layers, 11.0 Å apart. DFT often gives a metal weak moments that the real one lacks, so this one's may not be real.", "This is the lowest state found from 11 collinear starts. The list's distances and energies, per magnetic atom, are from rougher runs with fewer k-points, on the structure relaxed from parallel spins. With the full k-points, and relaxed only where that promised a gain, this state lies 0.4 meV per magnetic atom below parallel spins. Relaxing this order promised next to no gain, so its structure is the one to which the parallel start relaxed. The list leaves out the state without moments, which lies at +6.6. The atoms that count as magnetic here are half of the Rh."]}}